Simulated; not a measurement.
{"formula": "Ba2SrSnN", "space_group": "P4/mmm", "property": "plasma frequency and Fermi velocity", "method": {"name": "r²SCAN+rVV10", "program": "The DFT code and BoltzTraP2 26.3.1", "known_error": "In our tests on 28 metals, its plasma frequencies missed the measured ones by 13% in the median and were mostly too high, most of all in the magnets Fe and FeSn, at 1.7 and 2.6 times the measured."}, "notes": ["BoltzTraP2 interpolated the bands from 559 irreducible k-points. The sums over the Fermi surface are at 300 K, without spin–orbit coupling, averaged over magnetic domains. The plasma frequency is Drude's, unscreened. All electrons are taken to have one mean free path λ, which isn't calculated. Correlations that make electrons heavier are left out.", "These are the figures of the magnetic order that is given, and can change much with that order."], "caution": "The crystal's structure or ground state is in some doubt; see the notes after the results.", "structure": {"cell": {"a": 5.472, "c": 5.283}, "sites": [["Ba", "2e", 0, 0.5, 0.5], ["Sr", "1a", 0, 0, 0], ["Sn", "1c", 0.5, 0.5, 0], ["N", "1b", 0, 0, 0.5]], "relaxed_in": "r²SCAN+rVV10", "starting_structure": "a calculated one from the Alexandria database"}, "values": {"plasma_frequency_eV": 2.84, "rms_fermi_velocity_1e5_m_per_s": 4.1, "resistivity_times_mean_free_path_1e-16_ohm_m2": 27.3, "lowest_plasma_frequency_eV": 2.68, "highest_plasma_frequency_eV": 2.91, "resistivity_times_mean_free_path_along_best_axis_1e-16_ohm_m2": 25.1, "resistivity_times_mean_free_path_along_worst_axis_1e-16_ohm_m2": 28.6, "spin_polarisation_of_current_percent": -63}, "ground_state": {"method": "r²SCAN+rVV10", "program": "dft", "energy_above_hull_meV_per_atom": 60, "magnetic_order": "ferromagnetic", "kind_of_order_is_decided_in_this_method": false}, "notes_on_the_results": {"notes": ["The plasma frequency is 2.91 eV in the ab plane and 2.68 along c, with a root mean square of 2.84.", "The resistivity times λ is 28.6 × 10⁻¹⁶ Ω m² in the ab plane and 25.1 along c, with a harmonic mean of 27.3.", "The mean plasma frequency is 1.22 eV for the majority spin and 2.56 eV for the minority spin, which add in squares. In these sums the two spins have 0.11 and 0.46 states per eV and atom, with root-mean-square velocities of 3.99 and 4.13 × 10⁵ m/s. With one relaxation time, the current's spin polarisation is 63%, in favour of the minority spin.", "The remaining notes are on the crystal's structure and ground state.", "The magnetic order is undecided, since the lowest states are too close to rank with confidence. DFT often gives a metal weak moments that the real one lacks, so this one's may not be real.", "A distortion to a lower symmetry strains the crystal by up to 2.4%, which is averaged out in the structure that is given."]}, "run_times": {"this_property": ["r²SCAN+rVV10 single point with band energies, 5 runs (5 atoms, 588 k-points, spin-polarised): from 11 s (bands at 320 k-points) to 20 s (bands at 225 k-points) on 16 vCPUs, summing to 74 s.", "BoltzTraP2, band interpolation and Boltzmann transport, 3 runs (5 atoms, 11 bands): from 4 s (91 irreducible k-points) to 6 s (559 irreducible k-points) on 4 vCPUs (AMD EPYC), summing to 15 s.", "Together these used 21 vCPU-minutes."]}}